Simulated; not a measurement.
{"formula": "BaY2ZnO5", "space_group": "Pnma", "property": "surface energy and band edges", "of": {"face": "(0 1 1)", "termination": "Zn, with O at 0.36 Å beneath it as cut"}, "method": {"name": "r²SCAN on a slab, with HSE06 for the band edges that are marked so", "program": "dft", "known_error": "In our tests on ten faces, ionisation energies were on average 0.4 eV off in HSE06 and 0.8 in r²SCAN, and up to 1.1 and 1.7 too low (MgO), and seven faces' affinities 0.3 and 0.4 eV off on average, and up to 0.9 and 1.2; the surface energy is untested."}, "notes": ["The band edges are the crystal's own, and leave out the face's states in the gap.", "The slab is bare and stoichiometric. A learned potential (PET-OMat) chose its cut and starting positions, from which r²SCAN relaxed it, with its middle held. A reconstruction may have been missed.", "The remaining notes are on the crystal's structure and ground state.", "The gap in r²SCAN is typically 20 to 30% too narrow, by our tests."], "caution": "Some of these results are doubtful; see the notes after them.", "structure": {"cell": {"a": 12.328, "b": 5.71, "c": 7.073}, "sites": [["Ba", "4c", 0.1004, 0.25, 0.0769], ["Y", "4c", 0.2079, 0.25, 0.6198], ["Y", "4c", 0.4255, 0.25, 0.8994], ["Zn", "4c", 0.3497, 0.25, 0.3087], ["O", "4c", 0.3993, 0.25, 0.5738], ["O", "8d", 0.0657, 0.5029, 0.6659], ["O", "8d", 0.2249, 0.4984, 0.358]], "relaxed_in": "r²SCAN", "starting_structure": "a measured one from the Crystallography Open Database", "slab": {"atoms": 180, "thickness_A": 22.2, "surface_cell": {"a": 9.09, "b": 12.33, "gamma": 90.0}}}, "values": {"surface_energy_J_per_m2": 1.08, "ionisation_energy_eV": 4.58, "electron_affinity_eV": 0.92, "ionisation_energy_hse06_eV": 5.29, "electron_affinity_hse06_eV": 0.58, "gap_at_face_eV": 3.13, "empty_surface_states_below_conduction_bottom_eV": 0.54, "tensile_surface_stress_averaged_over_directions_N_per_m": 1.0, "outer_atoms_move_out_from_slab_middle_A": {"Zn": -0.4}}, "ground_state": {"method": "r²SCAN", "program": "dft", "energy_above_hull_meV_per_atom": 1, "magnetic_order": "none"}, "notes_on_the_results": {"notes": ["The lowest of the face's empty states lies only 1.45 eV under the vacuum level, and so may reach well outside the face.", "The cut breaks 10.7 Ba–O (2.85 to 3.08 Å), 7.1 Y–O (2.34 to 2.36 Å) and 7.1 Zn–O (2.02 to 2.12 Å) bonds per nm², for the two new faces together."]}, "run_times": {"this_property": ["The learned potential PET-OMat, first guess at the structure, which DFT may not use (36 atoms): 10 s on 4 vCPUs (Intel Xeon).", "The learned potential PET-OMat, screening and relaxations of candidate slabs, 4 runs: from 1.7 min (at most 128 atoms, 1 face) to 12 min (at most 128 atoms, 12 faces) on 16 vCPUs (AMD EPYC), summing to 23 min.", "r²SCAN relaxation in a fixed cell, 6 runs (cell with vacuum): from 16 s (72 atoms, 9 k-points, 5 steps) to 2.7 min (180 atoms, 4 k-points, 6 steps) on 16 vCPUs, summing to 5.9 min.", "r²SCAN single point, 7 runs (cell with vacuum): from 9 s (72 atoms, 3 k-points) to 3.5 min (180 atoms, 6 k-points) on 16 vCPUs, summing to 7.2 min.", "r²SCAN single point, 5 runs (36 atoms): from 13 s (6 k-points, cell with vacuum) to 61 s (36 k-points) on 4 vCPUs, summing to 2.6 min.", "r²SCAN single point with band energies, 3 runs (cell with vacuum): from 1.7 min (108 atoms, 8 k-points, bands at 22 k-points) to 4.4 min (180 atoms, 6 k-points, bands at 12 k-points) on 16 vCPUs, summing to 8.0 min.", "r²SCAN single point with band energies (36 atoms, 18 k-points, bands at 1 k-point): 24 s on 4 vCPUs (Intel Xeon).", "HSE06 single point with band energies (36 atoms, 18 k-points, bands at 3 k-points): 49 s on 16 vCPUs (AMD EPYC).", "HSE06 single point, 3 runs (cell with vacuum): from 19 s (36 atoms, 6 k-points) to 3.5 min (108 atoms, 2 k-points) on 16 vCPUs, summing to 5.9 min.", "Together these used 14 vCPU-hours.", "These runs were for 3 cuts of its faces together."]}}